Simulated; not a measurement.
{"formula": "La2FeRh3As4", "space_group": "P-4m2", "property": "altermagnetism and spin splitting", "method": {"name": "r²SCAN", "program": "dft", "known_error": "Its classing of a given order agreed with a second analysis for all 137 antiferromagnets in our tests, so it is as sure as the calculated order and structure."}, "notes": ["In the calculated order, spins are opposed in all of the Fe–Fe pairs at 4.35 Å and in none at 6.16 Å. The real crystal's pattern can be another.", "The remaining notes are on the crystal's structure and ground state.", "r²SCAN puts the magnetic metals Cr, Fe and Co too low in energy beside many of their compounds, so one that has been made can seem unstable, most of all where that element is among its competing phases.", "r²SCAN can give a metal moments that are too large, or that the real one lacks, and can choose the wrong order."], "values": {"is_altermagnet": false, "largest_spin_moment_within_a_sphere_μB": 2.87}, "structure": {"cell": {"a": 4.354, "c": 9.838}, "sites": [["La", "2g", 0, 0.5, 0.2575], ["Fe", "1a", 0, 0, 0], ["Rh", "1b", 0.5, 0.5, 0], ["Rh", "2g", 0, 0.5, 0.6151], ["As", "1c", 0.5, 0.5, 0.5], ["As", "1d", 0, 0, 0.5], ["As", "2g", 0, 0.5, 0.8703]], "relaxed_in": "r²SCAN", "starting_structure": "a calculated one from the Alexandria database"}, "ground_state": {"method": "r²SCAN", "program": "dft", "energy_above_hull_meV_per_atom": 53, "magnetic_order": "antiferromagnetic"}, "notes_on_the_results": {"notes": ["It isn't an altermagnet, since a translation takes one spin's atoms to the other's, which makes the two spins' bands the same at every k-point. None of the orders that were searched is one."]}}